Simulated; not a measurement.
{"formula": "BaSrMo2O8", "space_group": "I-4m2", "property": "band gap under pressure", "method": {"name": "r²SCAN, from cells of slightly less and more volume with the shape and atoms relaxed, at 0 K", "program": "dft", "known_error": "In our tests of r²SCAN on nine mostly stiff crystals without moments, the gap's dE/d ln V was on average 1.0 eV from the measured one and its dE/dP 7 meV per GPa, though a soft crystal's error per GPa can be many times that."}, "notes": ["The remaining notes are on the crystal's structure and ground state.", "In a wide-gap oxide of Ti, V, Nb, Ta, Mo or W, the gap in r²SCAN is typically 0 to 15% below the measured edge of absorption, by our tests."], "caution": "Some of these results are doubtful; see the notes after them.", "structure": {"cell": {"a": 7.859, "c": 6.988}, "sites": [["Ba", "2a", 0, 0, 0], ["Sr", "2c", 0, 0.5, 0.25], ["Mo", "2b", 0, 0, 0.5], ["Mo", "2d", 0, 0.5, 0.75], ["O", "8i", 0.18, 0, 0.6526], ["O", "8i", 0.3255, 0, 0.0907]], "relaxed_in": "r²SCAN", "starting_structure": "a calculated one from the Alexandria database"}, "values": {"gap_slope_with_pressure_meV_per_GPa": -9.4, "gap_slope_with_log_volume_eV": 0.56, "least_direct_gap_slope_with_log_volume_eV": -0.08, "hydrostatic_bulk_modulus_GPa": 59.7}, "ground_state": {"method": "r²SCAN", "program": "dft", "energy_above_hull_meV_per_atom": 50, "band_gap_eV": 4.35, "magnetic_order": "none"}, "notes_on_the_results": {"notes": ["With 2% less and more volume (steps of 0.02 in ln V), and the shape and atoms relaxed, the pressure changes by +1.27 and −1.12 GPa, which is a bulk modulus of 59.7 GPa. Each 1% of volume changes a by 0.39% and c by 0.22%.", "The r²SCAN gap changes by −12 meV when squeezed and by +11 meV when stretched, so dE/d ln V is 0.56 eV and dE/dP is −9.4 meV per GPa.", "The least direct gap changes by +2 meV when squeezed and by −1 meV when stretched, so its dE/d ln V is −0.08 eV and its dE/dP is 1.4 meV per GPa.", "A slope of under 1 eV in the volume is within the method's error, so even its sign is unsure."]}, "run_times": {"this_property": ["r²SCAN relaxation in a fixed cell, 5 runs (12 atoms, 192 k-points): from 8 s (2 steps) to 24 s (4 steps) on 16 vCPUs, summing to 66 s.", "r²SCAN single point with band energies, 3 runs (12 atoms, 45 k-points, bands at 39 k-points): 19 to 22 s each on 4 vCPUs (AMD EPYC), summing to 61 s.", "Together these used 22 vCPU-minutes."]}}